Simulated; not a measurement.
{"subject": "Diffusion of one Co adatom on Ta(110) with Ag in a quarter of its top layer", "series": ["Adatoms on Ta(110) with Ag in a quarter of its top layer, in which the adatom changes", "Co adatoms on Ta(110), with a solute in a quarter of its top layer, in which the solute changes"], "substrate": "The cell has Ag₄Ta₆₀ and one adatom, in 11.41 × 11.41 Å at 109°, and is 22.5 Å high. It was cut from the bcc crystal (a = 3.294 Å in r²SCAN+rVV10), with close-packed rows along x, and its lowest 32 atoms are held. The added element's arrangement is a chosen model, p(2×2), and wasn't compared with others, such as mixed, clustered or misfitted ones. The clean slab was relaxed in each semilocal method, also from one random shake, which found nothing lower by over 0.02 eV. No other reconstruction was tried, whatever the real face does.", "method": {"r²SCAN+rVV10": "Plane-wave PAW in the DFT code, with a cutoff of 510 eV (the middle of a smooth one), 3 × 3 k-points centred on Γ, Gaussian smearing of 0.15 eV extrapolated to zero, and a dipole correction. Spin is collinear, with a free moment. Each site and saddle is converged to 0.03 eV/Å on DFT's own forces, and each saddle's DFT curvature along its path is negative or nearly zero, unless a doubt says otherwise. Forces had an SCF tolerance of 1e-6 eV an atom, which is looser than the default. Each energy had the default, and the program's search for lower electronic states.", "PBEsol": "Converged in the same way at its own lattice constant (-0.4%), with a cutoff of 420 eV. Its points began at r²SCAN+rVV10's, and it had no search of its own for other sites or paths.", "RPBE": "Converged in the same way at its own lattice constant (+1.4%), with a cutoff of 420 eV. Its points began at r²SCAN+rVV10's, and it had no search of its own for other sites or paths.", "search": "The learned potential PET-OMat-S v1.0.0, corrected to this case's 30 r²SCAN+rVV10 points, proposed the structures. From 13 unlike places it found 2 sites and traced 4 paths between sites, and 5 exchanges with one surface atom, of which DFT followed the lowest if it came within about 0.6 eV of the hops. Every energy here is DFT's, but which sites a saddle joins, and the stability of each point in other directions, rest on that corrected potential.", "left_out": "The energies have no zero-point or thermal part, and no spin–orbit coupling. The cell is neutral, and the surface has no defects but those named."}, "known_errors": ["No measurement on a strained, capped, alloyed or partly covered metal was compared. Against 87 measured barriers on flat faces, mostly of metals, r²SCAN+rVV10's median error is 26% (0.08 eV), more often too high than too low, which misses our mark of 20%. Between cases that share an adatom or a substrate and differ by over 0.1 eV, it has the right order in 169 of 186 pairs, with a mean error of 47% of the mean difference. The measurements have errors too, and those of different laboratories sometimes differ severalfold. On the 67 that all three have, the median errors are 25% in r²SCAN+rVV10, 26% in PBEsol and 19% in RPBE.", "Against 26 measured adsorption energies of metal atoms, nearly all on metals, r²SCAN+rVV10's median error is 26% (0.53 eV; always guessing the measured median gives 15%), and it binds too strongly in 21. That misses our mark of 10%.", "A harder search from other starts, begun on another potential, was made for 24 random cases of this sort. It changed none of 31 barriers by over 0.03 eV, and 2 more had a value in only one of the searches. Rearranged structures are only met by chance, and it met one over 0.1 eV below the usual search's lowest in 1 of those cases. In one its lowest site was 1.6 eV (20%) higher.", "In 15 random cases on flat metals, two more layers with a finer k-mesh and more vacuum changed barriers by a mean of 0.01 eV (2% of their mean size) and at most 0.03 eV, and adsorption energies by a mean of 0.04 eV (1% or less of their mean size) and at most 0.14 eV. In 1 case the larger cell gave no barrier. In one more the two cells' lowest sites were unlike structures, 2.8 eV apart.", "In 11 random cases on flat metals, a wider cell changed barriers by a mean of 0.01 eV (3% of their mean size) and at most 0.07 eV, and adsorption energies by a mean of 0.04 eV (1% of their mean size) and at most 0.11 eV. In one more the two cells' lowest sites were unlike structures, 1.1 eV apart."], "meanings": "An adsorption energy is from the clean slab and the free atom, and is negative where the atom binds. A barrier for hopping is the highest saddle on the lowest route that was found from the adatom's lowest site to a copy of it, less that site's energy. A structure counts as rearranged, and not as a site, if an atom of the slab has left its place, or if the adatom lies over 2 Å below where it would touch the slab from above (by covalent radii). In an exchange the adatom takes a surface atom's place, and that atom becomes the adatom. Its barrier also counts from the lowest site.", "energies_eV": {"barrier for hopping, in the easiest direction": {"r²SCAN+rVV10": 0.761, "PBEsol": 1.18, "RPBE": 1.127}, "barrier for exchange with a surface atom": {"r²SCAN+rVV10": 0.626, "PBEsol": 0.81, "RPBE": 0.623}, "adsorption energy": {"r²SCAN+rVV10": -4.233, "PBEsol": -5.273, "RPBE": -4.098}, "energy after an exchange, from the adatom's lowest site": {"r²SCAN+rVV10": -1.375}}, "agreement_between_methods": ["The barrier for hopping spans 0.419 eV among these 3 methods, or 41% of their mean size.", "The adsorption energy spans 1.175 eV among these 3 methods, or 26% of their mean size.", "Of the easiest hop and exchange, exchange is lower in r²SCAN+rVV10, PBEsol and RPBE.", "They agree on the sign of each energy that more than one of them gives."], "rates_per_second": {"about": "At 25, 100, 250 and 400 °C, for crossing one copy of that saddle from the site that its barrier counts from, by transition-state theory with no tunnelling or recrossing. Every method takes r²SCAN+rVV10's prefactors, which treat the adatom alone, on a held slab, as a quantum harmonic oscillator. The prefactors haven't been checked against measurements, and an error of 0.1 eV in a barrier changes a rate 49-fold at 25 °C and 5.6-fold at 400 °C.", "hopping, in the easiest direction": {"prefactor": "2.9e12, 2.9e12, 2.9e12, 2.9e12 (from vibrations of 2.7, 4.0 and 5.6 THz at the site, and 3.8 and 5.4 THz across the saddle)", "r²SCAN+rVV10": "4.0e-1, 1.5e2, 1.3e5, 5.8e6", "PBEsol": "3.3e-8, 3.4e-4, 1.2e1, 4.2e3", "RPBE": "2.6e-7, 1.7e-3, 4.0e1, 1.1e4", "fastest_over_slowest": "1.2e7, 4.6e5, 1.1e4, 1.4e3"}, "exchange with a surface atom": {"prefactor": "2.9e12, 2.9e12, 2.9e12, 2.9e12 (assumed to be that for hopping in the easiest direction, so these rates may be tenfold off or more)", "r²SCAN+rVV10": "7.6e1, 1.0e4, 2.7e6, 5.9e7", "PBEsol": "5.9e-2, 3.3e1, 4.6e4, 2.5e6", "RPBE": "8.6e1, 1.1e4, 2.9e6, 6.3e7", "fastest_over_slowest": "1.4e3, 3.4e2, 63, 25"}}, "routes_in_r²SCAN+rVV10": {"barrier for hopping, in the easiest direction": "Routes of this height span the whole plane. On the corrected potential one of them has 2 moves, of 2.5 and 3.2 Å, and advances by (-1.9, 5.4) Å.", "barrier for exchange with a surface atom": "On the corrected potential the Ag atom that is pushed out ends 3.0 Å from where the adatom was."}, "sites_and_saddles_in_r²SCAN+rVV10": {"lowest site": {"place": "0.4 Å from a long bridge (the lattice's own site)", "nearest_neighbours_A": "2 Ta at 2.42, 1 Ta at 2.54", "height_over_the_clean_slab's_outermost_atom_A": 1.63, "most_displaced_atom_of_the_slab": "Ag, by 0.11 Å", "adatom's_Bader_charge_e": -0.57, "adatom's_Hirshfeld_moment_muB": 1.51, "cell's_moment_muB": 1.89, "change_in_the_work_function_eV": -0.14, "atoms_around_the_adatom_A": "Co 0.00 0.00 0.00; Ta 0.65 1.57 -1.72; Ta -1.26 -1.14 -1.72; Ta 1.61 -1.14 -1.59; Ag -2.18 1.54 -1.53; Ta -0.30 0.21 -3.95; Ag -0.31 -3.83 -1.63; Ag 3.51 1.57 -1.63"}, "saddle of the hop": {"energy_over_the_lowest_site_eV": 0.761, "place": "a short bridge", "nearest_neighbours_A": "1 Ta at 2.40, 1 Ag at 2.50", "height_over_the_clean_slab's_outermost_atom_A": 1.84, "most_displaced_atom_of_the_slab": "Ta, by 0.14 Å", "adatom's_Bader_charge_e": -0.17, "adatom's_Hirshfeld_moment_muB": 2.01, "cell's_moment_muB": 1.81, "change_in_the_work_function_eV": -0.19, "adatom's_rough_share_of_the_motion_along_the_path": 0.94, "atoms_around_the_adatom_A": "Co 0.00 0.00 0.00; Ta 1.38 -0.09 -1.96; Ag -1.65 -0.05 -1.88; Ta 0.33 2.51 -1.78; Ta -0.57 -2.66 -1.86; Ta 2.28 -2.78 -1.83; Ta -2.52 2.66 -1.91"}, "saddle of the exchange": {"energy_over_the_lowest_site_eV": 0.626, "nearest_neighbours_A": "1 Ta at 2.37, 2 Ta at 2.46, 1 Ag at 2.50", "height_over_the_clean_slab's_outermost_atom_A": 1.14, "most_displaced_atom_of_the_slab": "Ag, by 1.65 Å, with its neighbours 1 Co at 2.50, 2 Ta at 2.78, 1 Ta at 2.84 Å", "adatom's_Bader_charge_e": -0.6, "adatom's_Hirshfeld_moment_muB": 1.44, "cell's_moment_muB": 1.63, "change_in_the_work_function_eV": 0.06, "adatom's_rough_share_of_the_motion_along_the_path": 0.27, "atoms_around_the_adatom_A": "Co 0.00 0.00 0.00; Ta -1.19 -1.69 -1.16; Ta -1.78 1.18 -1.22; Ta 1.71 -1.29 -1.22; Ag 1.44 2.03 0.21; Ta -0.04 -0.06 -3.27; Ta 0.03 3.92 -1.27; Ta 3.69 1.34 -1.27"}, "end of the exchange": {"energy_over_the_lowest_site_eV": -1.375, "nearest_neighbours_A": "1 Ta at 2.50, 1 Ag at 2.58, 1 Ta at 2.60, 2 Ta at 2.67, 1 Ta at 2.73, 1 Ta at 2.74", "height_over_the_clean_slab's_outermost_atom_A": -0.32, "most_displaced_atom_of_the_slab": "Ag, by 2.26 Å, with its neighbours 1 Co at 2.58, 1 Ta at 2.84, 2 Ta at 2.92 Å", "place": "in the place of the atom that it pushed out", "adatom's_Bader_charge_e": -0.83, "adatom's_Hirshfeld_moment_muB": 1.19, "cell's_moment_muB": 1.18, "change_in_the_work_function_eV": -0.17, "atoms_around_the_adatom_A": "Co 0.00 0.00 0.00; Ta -0.90 -1.27 -1.96; Ag 0.77 1.09 2.21; Ta 1.00 1.42 -1.93; Ta 0.96 -2.48 0.26; Ta -2.65 0.08 0.26; Ta 2.72 0.11 0.27; Ta -0.81 2.60 0.27; Ta 1.97 -1.28 -1.97; Ta -1.87 1.44 -1.97; Ta -1.85 -2.61 0.29; Ta 1.99 2.82 0.32"}, "other site 1": {"energy_over_the_lowest_site_eV": 0.049, "place": "a long bridge (the lattice's own site)", "nearest_neighbours_A": "1 Ta at 2.39, 1 Ag at 2.52, 1 Ta at 2.62, 1 Ta at 2.63", "height_over_the_clean_slab's_outermost_atom_A": 1.5, "most_displaced_atom_of_the_slab": "Ta, by 0.31 Å", "adatom's_Bader_charge_e": -0.41, "adatom's_Hirshfeld_moment_muB": 1.74, "cell's_moment_muB": 1.62, "change_in_the_work_function_eV": -0.09, "atoms_around_the_adatom_A": "Co 0.00 0.00 0.00; Ta 1.06 1.50 -1.53; Ag -1.17 -1.66 -1.49; Ta 1.69 -1.29 -1.53; Ta -1.79 1.17 -1.53; Ta -0.04 -0.06 -3.73"}}, "clean_surface": {"work_function_eV": {"r²SCAN+rVV10": 4.55, "PBEsol": 4.51, "RPBE": 4.26}, "top_layer's_d_band_centre_from_the_Fermi_level_eV": {"r²SCAN+rVV10": {"Ag": -4.89, "Ta": 1.05}}}, "free_atom": {"moment_muB": {"r²SCAN+rVV10": 3.0, "PBEsol": 3.0, "RPBE": 3.0}}, "notes_on_the_results": {"doubts": ["The methods give the adatom unlike spins at its lowest site, with 1.5 μB in r²SCAN+rVV10, 0.0 μB in PBEsol and 0.0 μB in RPBE."]}, "run_times": ["r²SCAN+rVV10 relaxation of a bulk metal in the DFT code (1 atoms): 12 s on 8 vCPUs (AMD EPYC).", "r²SCAN+rVV10 relaxation of a clean slab (64 atoms): 914 s on 16 vCPUs (AMD EPYC).", "search for sites and paths on the learned potential PET-OMat-S v1.0.0 (65 atoms): 382 s on 8 vCPUs (AMD EPYC).", "r²SCAN+rVV10 single points that steer the search in the DFT code, 7 runs (65 atoms): 654 to 1,781 s each on 16 vCPUs (AMD EPYC 9755, Intel Xeon 6975P-C).", "search for sites and paths on the learned potential PET-OMat-S v1.0.0, corrected to the DFT points so far, 2 runs (65 atoms): 372 to 431 s each on 8 vCPUs (AMD EPYC).", "r²SCAN+rVV10 points that settle a minimum, and its search for lower states, in the DFT code, 3 runs (65 atoms): 3,008 to 3,304 s each on 16 vCPUs (Intel Xeon).", "convergence of a site or saddle in the DFT code, with no result as it ran out of memory, 2 runs: 2,146 to 4,408 s each on 16 vCPUs (AMD EPYC, Intel Xeon).", "r²SCAN+rVV10 points that settle a saddle, and its search for lower states, in the DFT code, 2 runs (65 atoms): 1,311 to 7,122 s each on 32 vCPUs (AMD EPYC, Intel Xeon).", "r²SCAN+rVV10 single point of a clean slab, with the search for lower states, in the DFT code (64 atoms): 2,291 s on 16 vCPUs (AMD EPYC 9755).", "r²SCAN+rVV10 states of a free atom in the DFT code (1 atoms): 152 s on 8 vCPUs (AMD EPYC).", "r²SCAN+rVV10 single points for the adatom's vibrations in the DFT code, 2 runs (65 atoms): 3,290 to 4,365 s each on 16 vCPUs (AMD EPYC 9755, Intel Xeon 6975P-C).", "PBEsol relaxation of a bulk metal in the DFT code (1 atoms): 8 s on 8 vCPUs (AMD EPYC).", "PBEsol relaxation of a clean slab, 2 runs (64 atoms): 102 to 977 s each on 16 vCPUs (Intel Xeon, Intel Xeon Platinum 8259CL).", "PBEsol single point of a clean slab, with the search for lower states, in the DFT code (64 atoms): 547 s on 16 vCPUs (Intel Xeon).", "PBEsol states of a free atom in the DFT code (1 atoms): 26 s on 8 vCPUs (AMD EPYC).", "PBEsol points that settle a minimum, and its search for lower states, in the DFT code, 2 runs (65 atoms): 797 to 888 s each on 16 vCPUs (AMD EPYC, Intel Xeon).", "PBEsol points that settle a saddle, and its search for lower states, in the DFT code, 2 runs (65 atoms): 814 to 1,025 s each on 16 vCPUs (AMD EPYC).", "RPBE relaxation of a bulk metal in the DFT code (1 atoms): 9 s on 8 vCPUs (AMD EPYC).", "RPBE relaxation of a clean slab, 2 runs (64 atoms): 197 to 717 s each on 16 vCPUs (Intel Xeon).", "RPBE single point of a clean slab, with the search for lower states, in the DFT code (64 atoms): 1,213 s on 16 vCPUs (AMD EPYC 9755).", "RPBE states of a free atom in the DFT code (1 atoms): 30 s on 8 vCPUs (AMD EPYC).", "RPBE points that settle a minimum, and its search for lower states, in the DFT code, 2 runs (65 atoms): 826 to 4,313 s each on 16 vCPUs (AMD EPYC, Intel Xeon).", "RPBE points that settle a saddle, and its search for lower states, in the DFT code, 2 runs (65 atoms): 1,011 to 2,828 s each on 16 vCPUs (AMD EPYC, Intel Xeon)."]}